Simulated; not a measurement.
{"fragment": "Rh(EtCp)(CO)", "formula": "RhC8H9O", "abbreviations": {"EtCp": "ethylcyclopentadienyl, C7H9"}, "face": "Rh(111)", "about": "Part of a network of reactions for the thermal atomic layer deposition of Rh on itself. The slab was cut from the crystal at rev-vdW-DF2's lattice (a = 3.811 Å), and is 6.6 Å thick, with its lowest 50% of atoms held. In rev-vdW-DF2's tests of this slab with Cl, CO and an adatom, a finer k-mesh than the energies' moved an energy of adsorption by up to 0.01 eV (0.6%), a wider cell (where the site was the same) by 0.04 eV (2.1%), and more held layers by 0.06 eV (3.0%), where the percentages are of those energies' mean size. The clean slab has no moment in rev-vdW-DF2, but r²SCAN+rVV10 has a magnetic state that is 3 meV an atom lower, which isn't used.", "method": "Plane-wave PAW DFT. rev-vdW-DF2 made the structures and vibrations, from starts that learned potentials proposed, and r²SCAN+rVV10, optB88-vdW and RPBE are single points on those structures. optB88-vdW is close kin to rev-vdW-DF2, so their agreement shows little, and RPBE has no dispersion, so it binds large fragments too weakly. A star marks what is adsorbed. Each fragment is alone in its cell on a clean face, where a film that grows is crowded and rough. Energies are electronic, with no zero-point energy unless they say so. The slab is Rh100, with its lowest 50 atoms held, in a cell of 1.57 nm² by 25 Å, with a dipole correction. Its k-mesh is 2×2 shifted for structures and 3×3 for energies, which are extrapolated from a Gaussian smearing of 0.2 eV. Each energy had a search for lower electronic states. rev-vdW-DF2's also tested for a magnet, and the other methods have spin only where it found one. Free molecules and solids were relaxed in rev-vdW-DF2 too, in cells and meshes of their own, and each method has one cutoff for them and the slab. Atoms count as bonded within 1.22 times the sum of their covalent radii plus 0.1 Å, and hollows of different stacking aren't told apart. Wavenumbers are with the slab held still, so by the reduced mass the stretch of a bond to one of its atoms is too low, by up to about half where that atom is much the lighter.", "search": "The learned potential PET-MAD relaxed 112 starts, which were made by docking it at random sites. It then tried 96 changes to the lowest. Another learned potential relaxed 144 more starts. DFT relaxed 4 of the proposed structures.", "known_errors": ["Against 9 binding energies of H, O and small molecules on Ru, Rh and Ir, derived from measurements, the mean absolute error was 0.33 eV (29% of the mean size) in rev-vdW-DF2, 0.49 (43%) in r²SCAN+rVV10, 0.33 (29%) in optB88-vdW and 0.29 (25%) in RPBE. In rev-vdW-DF2, all of them were too strong. RPBE's error is mostly that of NH₃ and two alkanes, which it binds too weakly or not at all. In rev-vdW-DF2, 7 differences between them of over 0.2 eV (0.61 on average) were 25% off, and 100% had the right sign. So rev-vdW-DF2 missed our pass mark (0.2 eV and 25%, with differences under 50% off and 85% right in sign). Trends between faces are barely tested. No measured case had a halogen, a precursor or a large ligand, or was on Mo or a compound.", "In all 26 whole reactions that were checked against tabulated enthalpies (of metal halides, carbonyls and RuO₄), all four methods put the way from the gaseous precursor to the film too far uphill, by a mean 1.6 to 1.9 eV a molecule (47% to 57% of the mean size). Their spread doesn't show this error, and how it's shared among the steps is unknown.", "A random 75 early fragments were searched again, about three times as hard and from another seed. In rev-vdW-DF2 that found a state over 0.1 eV lower (3% of a mean formation energy) in 6 of them, by at most 0.8 eV. The larger ones among them had had about 50 to 65 starts on PET-MAD, where later ones have 112."], "first_starts_that_became_something_else_on_PET-MAD": {"Rh(EtCp)* + CO*": 5, "Rh(cyclo[C(CH2CH3)CHCCHCH])(CO)* + H*": 1, "Rh(cyclo[C(CH2CH3)CCHCHCH])(CO)* + H*": 1}, "formation_energy_eV": {"reaction": "Rh(solid) + 8 CH4(g) + H2O(g) → Rh(EtCp)(CO)* + 12.5 H2(g)", "rev-vdW-DF2": 6.67, "r²SCAN+rVV10": 7.46, "optB88-vdW": 6.51, "RPBE": 9.06, "range": "2.55 eV, 34% of their mean size (0.95 eV without RPBE)", "signs": "agree"}, "in_rev-vdW-DF2": {"bonded": "Rh to 3 Rh; C to 1 Rh", "bonds_to_the_slab_Å": {"Rh1–Rh(s)": [2.57, 2.57, 2.7], "C18–Rh(s)": [1.94]}, "own_bonds_Å": {"C2–C6": 1.52, "Rh1–C9": 2.27, "C6–C9": 1.5, "Rh1–C10": 2.23, "C9–C10": 1.44, "Rh1–C12": 2.23, "C10–C12": 1.44, "Rh1–C14": 2.23, "C12–C14": 1.42, "Rh1–C16": 2.24, "C9–C16": 1.43, "C14–C16": 1.44, "Rh1–C18": 2.07, "C18–O19": 1.18}, "bader_charge_e": 0.12, "bader_charges_e": {"Rh1": 0.33, "C2": 0.02, "C6": 0.06, "C9": -0.05, "C10": -0.11, "C12": -0.07, "C14": -0.07, "C16": -0.08, "C18": 0.82, "O19": -1.11}, "work_function_eV": {"clean": 5.42, "with_it": 4.62}, "d_band_centre_of_the_bonded_atoms_when_clean_eV": -1.77, "largest_move_of_a_slab_atom_Å": 0.2, "wavenumbers_cm-1": "33 41 50 55 83 103 105 141 155 223 226 247 305 318 340 361 411 419 477 545 556 620 749 799 804 821 853 882 891 972 1001 1025 1042 1045 1051 1178 1210 1237 1290 1331 1354 1364 1375 1393 1429 1442 1455 1804 2838 2896 2913 2979 3014 3081 3142 3149 3158", "poses_and_their_eV_above_it_on_the_structures_mesh": [["Rh to 3 Rh; C to 1 Rh", 0.0], ["Rh to 3 Rh; C to 3 Rh; O to 1 Rh", 0.05]], "structure_Å": "Rh1 0.00 0.00 2.11; C2 2.40 -2.79 3.52; H3 3.30 -3.42 3.41; H4 1.88 -3.09 4.44; H5 1.73 -3.02 2.67; C6 2.79 -1.32 3.52; H7 3.36 -1.07 2.61; H8 3.48 -1.11 4.36; C9 1.64 -0.36 3.63; C10 1.66 1.01 3.20; H11 2.50 1.51 2.72; C12 0.41 1.63 3.58; H13 0.13 2.66 3.38; C14 -0.38 0.64 4.22; H15 -1.39 0.77 4.60; C16 0.37 -0.59 4.25; H17 0.02 -1.53 4.65; C18 -1.76 -1.10 2.13; O19 -2.41 -1.55 3.00; Rh(s) -1.65 -0.95 0.20; Rh(s) 1.09 -0.98 0.00; Rh(s) -0.31 1.44 0.01"}, "run_times": ["a search for a fragment's poses with the learned potential PET-MAD (119 atoms): 3,296 s on 16 vCPUs (Intel Xeon).", "relaxations with a learned potential, and not DFT (119 atoms): 35 s on one shared H100.", "rev-vdW-DF2 relaxation of a slab, 5 runs (100 to 119 atoms): 59 to 1,084 s each on 16 vCPUs (AMD EPYC, Intel Xeon).", "rev-vdW-DF2 single point on a slab, with a search for lower electronic states, 4 runs (100 to 119 atoms): 37 to 940 s each on 16 vCPUs (AMD EPYC).", "r²SCAN+rVV10 single point on a slab, with a search for lower electronic states, 2 runs (100 to 119 atoms): 352 to 433 s each on 16 vCPUs (AMD EPYC).", "optB88-vdW single point on a slab, with a search for lower electronic states, 2 runs (100 to 119 atoms): 75 to 136 s each on 16 vCPUs (AMD EPYC).", "RPBE single point on a slab, with a search for lower electronic states, 2 runs (100 to 119 atoms): 57 to 328 s each on 16 vCPUs (AMD EPYC, Intel Xeon).", "rev-vdW-DF2 force constants of an adsorbate by finite differences in the DFT code, 4 runs (119 atoms): 909 to 4,462 s each on 16 vCPUs (AMD EPYC, Intel Xeon)."]}